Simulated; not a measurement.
{"formula": "TaNbW4", "space_group": "P-3m1", "property": "relaxed structure and formation energy", "method": {"name": "r²SCAN", "program": "dft", "known_error": "On alloys and other crystals with few anions or none in our tests, it missed measured formation enthalpies by 0.05 eV per atom and volumes by 1.5% on average. Its competing phases and elements may have used any of our builds. Put on one zero, their energies agreed within 0.13 meV per atom in nine of ten, but about one magnetic run in fifty ended in another state."}, "notes": ["A learned potential took the relaxation's first steps, and DFT finished it. No distortion of lower symmetry was looked for, except any that an order of spins or orbitals brings, so the crystal may be unstable against one.", "The values with spin–orbit coupling rest on a further run, with no atom moved. All the others leave it out.", "The hull is built from a list of measured and predicted phases of these elements, in the same method. Most of those were relaxed by a learned potential and then loosely by DFT, which in a few left the potential's cell as it was.", "In our tests the cohesive energies of 22 transition metals missed by 0.4 eV per atom on average, and a compound carries its elements' errors in proportion.", "The states at the Fermi level are averaged over about 0.1 eV.", "A label such as W1 counts that element's sites, in the structure's order.", "The formation energy is relative to bcc Ta, bcc Nb and bcc W."], "values": {"formation_energy_eV_per_atom": -0.071, "energy_above_hull_meV_per_atom": 19, "cohesive_energy_eV_per_atom": 7.78, "band_gap_eV": 0.0, "states_at_fermi_level_per_eV_per_atom": 0.41, "unenhanced_sommerfeld_coefficient_mJ_per_K2_per_mol_of_atoms": 0.96, "density_g_per_cm3": 16.97, "volume_Å3_per_atom": 16.46, "magnetic_order": "none", "formation_energy_with_spin_orbit_eV_per_atom": -0.066, "band_gap_with_spin_orbit_eV": 0.0, "states_at_fermi_level_with_spin_orbit_per_eV_per_atom": 0.39, "dimensions_of_bonding": 3, "is_polar": false, "nearest_neighbours_Å": {"W–W": 2.76, "Ta–Nb": 2.78}, "neighbours": {"Ta": "2 Nb at 2.78 Å and 12 W (6 at 2.78 and 6 at 3.19 Å)", "Nb": "2 Ta at 2.78 Å and 12 W (6 at 2.78 and 6 at 3.20 Å)", "W1": "8 W (5 at 2.76 to 2.78 and 3 at 3.22 Å), 3 Ta at 2.78 Å and 3 Nb at 3.20 Å", "W2": "8 W (5 at 2.76 to 2.78 and 3 at 3.23 Å), 3 Nb at 2.78 Å and 3 Ta at 3.19 Å"}, "lowest_mixture_of_other_formulas": [{"formula": "TaW2", "space_group": "I4/mmm", "share_of_atoms": 0.5, "formation_energy_eV_per_atom": -0.119, "structure_is_from": "OQMD"}, {"formula": "NbW3", "space_group": "Fm-3m", "share_of_atoms": 0.333, "formation_energy_eV_per_atom": -0.062, "structure_is_by_analogy": true}, {"formula": "NbW", "space_group": "Fd-3m", "share_of_atoms": 0.167, "formation_energy_eV_per_atom": -0.058, "structure_is_from": "OQMD"}], "energy_above_that_mixture_meV_per_atom": 19}, "structure": {"cell": {"a": 4.53, "c": 5.557}, "sites": [["Ta", "1a", 0, 0, 0], ["Nb", "1b", 0, 0, 0.5], ["W", "2d", "1/3", "2/3", 0.1693], ["W", "2d", "1/3", "2/3", 0.67]], "relaxed_in": "r²SCAN", "before_relaxation": {"source": "a calculated one from the Alexandria database", "space_group": "P-3m1", "cell": {"a": 4.549, "c": 5.586}, "sites": [["Ta", "1a", 0, 0, 0], ["Nb", "1b", 0, 0, 0.5], ["W", "2d", "1/3", "2/3", 0.1687], ["W", "2d", "1/3", "2/3", 0.6697]]}}, "notes_on_the_results": {"notes": ["Another structure of this formula, one from Alexandria in space group C2/m, lies 19 meV per atom below the crystal. That structure has a formation energy of −0.090 eV per atom and 16.5 Å³ per atom, and is listed with 6 atoms in its primitive cell. On its own mesh of k-points, that structure's gap is zero in r²SCAN.", "No lower state came from starting with parallel spins."]}, "run_times": {"relaxation_and_ground_state": ["The learned potential PET-MAD, first guess at the structure, which DFT may not use (6 atoms): 14 s on 4 vCPUs (AMD EPYC).", "r²SCAN single point, 5 runs (6 atoms): from 10 s (448 k-points, light settings) to 20 s (972 k-points) on 4 vCPUs (Intel Xeon), summing to 77 s.", "r²SCAN relaxation (6 atoms, 448 k-points, 7 steps): 24 s on 4 vCPUs (Intel Xeon).", "r²SCAN single point with band energies (6 atoms, 525 k-points, bands at 231 k-points): 32 s on 4 vCPUs (Intel Xeon).", "r²SCAN single point with density of states (6 atoms, 243 k-points, 1,944-point k-mesh for the density of states): 17 s on 4 vCPUs (Intel Xeon).", "r²SCAN+SOC single point with density of states (6 atoms, 243 k-points, 1,944-point k-mesh for the density of states): 24 s on 16 vCPUs (Intel Xeon).", "Together these used 17 vCPU-minutes."]}}